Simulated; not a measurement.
{"formula": "CsKZrS3", "space_group": "C2/c", "property": "point defect", "of": {"defect": "N on S's site", "site": ["S", "8f", 0.2179, 0.0408, 0.5029]}, "method": {"name": "DD-RSH-CAM supercell at one k-point, with the atoms held where r²SCAN+rVV10 left them after a search in PBEsol, and corrected for its size", "program": "VASP 6.6.1, with our DFT code for the band gap and the permittivities, and pydefect 0.10.1 for the correction", "known_error": "Four deep acceptors' levels were 0.4 to 1.2 eV deeper than measured."}, "notes": ["Charges from +3 to −1 were calculated, in a supercell of 48 atoms whose images lie 11.3 Å apart. There, at one mean-value k-point, away from Γ, VASP relaxed 21 defect structures with PBEsol, and then, with r²SCAN+rVV10, the best at each charge that the defect held. A relaxation stops, often at its first step in the second functional, once it is predicted to gain under 4 meV more in the first or 8 meV in the second, and that gain is counted. One that runs out of steps may have up to 50 meV left. The size correction (after Kumagai and Oba) uses a static permittivity of 7.5 to 14.9 by axis. Of two sites it is on the one that is lowest at a charge of −1, by 1.39 eV in PBEsol. Its other charges were started only there, and on another site its levels may differ.", "VASP then ran DD-RSH-CAM on six of the defect's structures and on the perfect cell, with the atoms held. Those are the states that were stable in r²SCAN or might become so, and the hybrid hasn't tested any other charge. The valence-band top is the perfect cell's highest level, moved by r²SCAN's step from its k-point to the true top, and the gap of 4.0 eV is DD-RSH-CAM's by our DFT code. DD-RSH-CAM's share of exact exchange falls from 100% at short range to 25% at long range, which is the inverse of the crystal's electronic permittivity, and is half way between at 0.4 Å. Where a band edge is made of d levels whose shell isn't full, DD-RSH-CAM's gap can be far too wide: by 1 to 3 eV in the monoxides from MnO to NiO (Liu et al., 2020, J. Phys.: Condens. Matter 32, 015502). In our tests it is 0.7 eV too wide in TiO₂, whose shell is empty, and in LiCoO₂, whose cobalt has no moment, it is 6.5 eV where HSE06 gives 4.2.", "Only the nearest neighbours are listed, so longer bonds may be left out.", "The remaining notes are on the crystal's structure and ground state.", "The gap in r²SCAN+rVV10 is typically 20 to 30% too narrow, by our tests."], "caution": "Some of these results are doubtful; see the notes after them.", "structure": {"cell": {"a": 7.427, "b": 14.812, "c": 6.937, "beta": 102.75}, "sites": [["Cs", "4e", 0, 0.2561, 0.25], ["K", "4e", 0, 0.5879, 0.25], ["Zr", "4e", 0, 0.9522, 0.25], ["S", "4e", 0, 0.792, 0.25], ["S", "8f", 0.2179, 0.0408, 0.5029]], "relaxed_in": "r²SCAN+rVV10", "starting_structure": "a calculated one from the Alexandria database"}, "values": {"host_band_gap_eV": 4.01, "stable_charges": [3, 1, -1], "further_charges_may_be_stable": true, "transition_levels": [{"charges": "+3/+1", "above_valence_band_eV": 0.95, "below_conduction_band_eV": 3.07}, {"charges": "+1/-1", "above_valence_band_eV": 1.72, "below_conduction_band_eV": 2.3}]}, "ground_state": {"method": "r²SCAN+rVV10", "program": "our DFT code", "energy_above_hull_meV_per_atom": 22, "magnetic_order": "none"}, "notes_on_the_results": {"notes": ["As the Fermi level rises through the gap, the defect's charge goes from +3 to +1, then −1. (+3/+1) lies 0.95 eV above the valence-band top and 3.07 eV below the conduction-band bottom. It takes more than one electron at once, but there the charge +2 lies 0.07 eV higher, so near that a negative U isn't shown. (+1/−1) lies 1.72 eV above the valence-band top and 2.30 eV below the conduction-band bottom. It takes more than one electron at once (negative U), and there the charge 0 lies 0.52 eV higher.", "Counting from the valence-band top, the study from r²SCAN+rVV10's energies, in HSE06's gap of 3.0 eV, has (+3/+2) at 0.23 eV; (+2/+1) at 0.25 eV; (+1/0) at 0.87 eV; (0/−1) at 0.99 eV. That puts (+3/+2) 2.77 eV, (+2/+1) 2.75 eV, (+1/0) 2.13 eV and (0/−1) 2.01 eV below HSE06's conduction-band bottom. That study's energy at a charge of 0 isn't plain r²SCAN's, whose self-interaction tends to spread a carrier. The trapped hole's energy is taken from its orbital, as calculated in the same structure without that carrier.", "At a charge of −1, it has 2 Zr at 1.98 to 2.01 Å and 2 K at 2.80 to 3.20 Å, where S had 2 Zr at 2.48 to 2.61 Å and 2 K at 3.06 to 3.09 Å, and lies 0.5 Å off the site. At a charge of +1, it has 1 S at 1.81 Å, 2 Zr at 2.08 to 2.11 Å and 1 K at 3.19 Å, where S had 2 Zr at 2.48 to 2.61 Å and 2 K at 3.06 to 3.09 Å (of which 1 K is now 4.73 Å away), and lies 1.7 Å off the site, and 2 S atoms have moved 0.6 to 0.8 Å off their sites. At a charge of +3, it has 1 S at 1.71 Å and 2 Zr at 1.99 to 2.22 Å, where S had 2 Zr at 2.48 to 2.61 Å and 2 K at 3.06 to 3.09 Å (of which 2 K are now 3.56 to 3.75 Å away), and lies 0.9 Å off the site, and one S atom has moved 1.8 Å towards the defect's site, and two S have formed a bond of 2.11 Å.", "At a charge of −1, DD-RSH-CAM leaves a force of 0.8 eV/Å, net of any in the perfect cell, on an atom, so that state might gain up to some tenths of an eV by relaxing. With self-interaction taken out, the study in r²SCAN traps a hole 0.99 eV from the valence-band top, at a charge of 0. Methods can differ by half an eV or more on such a carrier, even on one structure.", "In the study in r²SCAN, the last hole at a charge of +3 is bound hardly more deeply, if at all, than one that traps itself in the perfect crystal, which gains 0.39 eV with its self-interaction avoided. So it may belong or pass to the host, and that charge may not be stable."]}, "run_times": {"this_property": ["Our DFT code, r²SCAN DFPT permittivity and Born charges with their ground state (12 atoms, 45 k-points, further k-points of its own for the field's response): 10 s on 16 vCPUs (AMD EPYC).", "Our DFT code, RPA@r²SCAN dielectric matrix at one q-point with its ground state (12 atoms, 3 k-points, 1,552 empty bands, 150 eV screening cutoff): 30 s on 16 vCPUs (AMD EPYC).", "Our DFT code, DD-RSH-CAM single point (12 atoms, 24 k-points): 47 s on 16 vCPUs (AMD EPYC).", "Our DFT code, DD-RSH-CAM's screened stand-in single point with band energies (12 atoms, 24 k-points, bands at 2 k-points): 70 s on 16 vCPUs (AMD EPYC).", "Our DFT code, r²SCAN single point, 2 runs (12 atoms): 10 s (24 k-points) and 27 s (120 k-points) on 4 vCPUs (Intel Xeon).", "Our DFT code, r²SCAN single point with band energies (12 atoms, 24 k-points, bands at 82 k-points): 7 s on 16 vCPUs (AMD EPYC).", "Our DFT code, r²SCAN single point with band energies, 2 runs (12 atoms): 17 s (60 k-points, bands at 4 k-points) and 24 s (24 k-points, bands at 40 k-points) on 4 vCPUs (Intel Xeon).", "Our DFT code, HSE06 single point with band energies (12 atoms, 24 k-points, bands at 2 k-points): 57 s on 16 vCPUs (AMD EPYC).", "Our DFT code, r²SCAN DFPT Γ-point phonons, permittivity and Born charges with their ground state (12 atoms, 45 k-points, further k-points of its own for the field's response): 44 s on 16 vCPUs (AMD EPYC).", "pydefect, finite-size charge corrections, 32 runs: 2 to 3 s each on 4 vCPUs, summing to 70 s.", "Its runs, timed or not, include those on the perfect crystal, and the semilocal search for the defect's structures."]}}